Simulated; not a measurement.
{"material": "amorphous Al₆₃Ca₃₇ oxide", "family": "silicate glasses and oxynitrides", "design": {"base": "Al", "second": "Ca", "second_percent": 37, "third": null, "third_percent": 0, "fourth": null, "fourth_percent": 0, "nitrogen": 0}, "nominal_atomic_percent": {"Al": 27.21, "Ca": 15.98, "O": 56.8}, "method": "One cell of this glass, which learned potentials quenched from the melt and DFT then relaxed. One cell's values scatter about the glass's. Springs kept the hot anions from pairing. So fast a quench leaves more disorder than a real glass has, and the composition may really crystallise or unmix. VASP then calculated the cells in r²SCAN+rVV10 at one k-point, without spin. A cell counts as relaxed if no force is over 0.15 eV/Å. A learned potential proposes how the ions follow a strain or a field, and directions in which it slides are pinned. That can leave one cell's modulus a fifth too high. The moduli are Voigt's averages, an upper bound. Neighbours are counted within 1.32 times the cation's usual distance to its three nearest anions, and their means are over the cations. The mean bond length averages each kind of bond's median. The formation energy is from the elements' crystals and molecules, whose runs had their own cutoff and k-meshes, with no correction. The electrons' responses are plain r²SCAN's. The spectrum is of independent electrons on a finer mesh, with the empty bands raised by HSE06's shift. Tauc's line is fitted where α is 30,000 to 200,000 per cm, and no gap is given where it ends well below the cells' lowest transitions. The index is at 633 nm, from ε∞ in a finite field, with that spectrum's dispersion.", "check_against_measurements": {"summary": "Against measurements on dense films and bulk glasses of oxides and oxynitrides, this method's mean error, and its root-mean-square error in a change, were: density 1% low and 5% (45 cases); Young's modulus 18% low and 21% (29 cases); index 1% high and 3% (34 cases); dielectric constant κ 3% low and 37% (76 cases); Tauc gap 13% low and 23% (31 cases, and 1 with no value). Over amorphous materials of all sorts, they were 1% high and 2% for 50 bond lengths, and 1% high and 13% for 53 coordination numbers. No formation energy or thermal conductivity was compared.", "properties": {"density": {"bar": "met", "least_change_taken_as_resolved": "12%"}, "Young's modulus": {"bar": "missed, with an error in a change of 21% (23% among films), against a bar of 11% and 64% for predicting no change", "least_change_taken_as_resolved": "26%"}, "refractive index": {"bar": "missed, with an error in a change of 4.1% among films, against a bar of 3.5% and 19% for predicting no change", "least_change_taken_as_resolved": "7%"}, "dielectric constant κ": {"bar": "missed, with an error in a change of 37% (45% among films), against a bar of 15% and 90% for predicting no change", "least_change_taken_as_resolved": "57%"}, "Tauc gap": {"bar": "missed, with an error in a change of 23%, against a bar of 9% and 39% for predicting no change", "least_change_taken_as_resolved": "26%"}, "mean bond length": {"bar": "missed, with an error in a change of 2.7% among films, against a bar of 2% and 22% for predicting no change", "least_change_taken_as_resolved": "4%"}, "mean coordination number": {"bar": "missed, with an error in a change of 13% (15% among films), against a bar of 10% and 69% for predicting no change", "least_change_taken_as_resolved": "17%"}}}, "atoms_in_the_cell": {"Al": 26, "Ca": 16, "O": 55}, "density_g_per_cm3": 2.931, "youngs_modulus_gpa": 90.618, "mean_coordination": 5.0, "mean_bond_length_angstrom": 2.071, "formation_energy_ev_per_atom": -3.286, "bulk_modulus_gpa": 82.691, "shear_modulus_gpa": 34.394, "failures": [], "structure_from_the_learned_potential": {"cubic_cell_side_angstrom": 10.799, "positions_angstrom": {"Al": [[8.516, 10.671, 0.449], [7.52, 7.988, 7.306], [5.542, 6.75, 9.417], [3.433, 0.253, 1.825], [1.968, 8.622, 7.2], [9.868, 1.786, 9.41], [10.439, 6.661, 7.819], [3.47, 6.085, 0.951], [6.283, 3.429, 6.088], [3.661, 4.427, 6.447], [3.215, 0.057, 9.18], [6.349, 9.677, 9.419], [10.653, 3.078, 3.934], [7.294, 3.999, 3.461], [8.877, 0.448, 3.459], [7.316, 9.282, 4.898], [4.679, 9.565, 6.829], [1.372, 6.187, 4.98], [0.06, 4.613, 9.835], [1.889, 8.435, 2.531], [10.355, 8.343, 5.069], [6.537, 5.332, 0.999], [2.494, 5.788, 8.867], [7.719, 6.874, 3.275], [4.251, 1.597, 6.892], [9.798, 8.574, 2.344]], "Ca": [[0.345, 5.529, 1.998], [9.173, 3.134, 1.197], [6.117, 1.585, 1.1], [5.512, 8.41, 1.684], [5.17, 1.027, 4.141], [1.195, 2.716, 7.382], [9.146, 5.273, 5.476], [1.101, 0.31, 4.615], [1.364, 8.131, 10.265], [5.129, 6.822, 5.6], [10.057, 9.894, 8.188], [8.02, 4.448, 8.587], [2.704, 3.592, 3.723], [8.509, 7.272, 10.42], [2.078, 2.752, 0.737], [8.344, 1.49, 6.32]], "O": [[5.343, 4.811, 6.588], [3.003, 5.586, 5.282], [1.336, 7.692, 4.037], [7.677, 6.511, 1.61], [3.098, 1.499, 8.201], [6.029, 8.194, 10.318], [6.88, 3.762, 1.733], [10.007, 9.794, 3.625], [9.413, 7.321, 3.595], [8.592, 6.579, 7.532], [4.108, 0.136, 5.916], [8.386, 0.971, 1.858], [9.035, 3.885, 3.499], [0.434, 2.868, 9.892], [0.647, 9.348, 6.195], [6.297, 2.939, 4.377], [3.549, 1.913, 2.424], [6.907, 0.058, 10.551], [7.437, 0.133, 4.437], [6.212, 8.994, 6.197], [5.98, 1.917, 6.965], [2.727, 4.408, 7.889], [10.107, 1.356, 7.723], [9.884, 0.221, 10.23], [3.054, 7.762, 1.405], [0.437, 8.041, 1.55], [4.818, 10.116, 8.555], [3.139, 0.425, 0.088], [6.688, 8.218, 3.68], [6.631, 5.503, 10.052], [7.982, 3.671, 6.484], [1.457, 5.596, 10.267], [2.238, 10.131, 2.752], [9.768, 1.533, 4.432], [3.865, 6.324, 9.871], [7.111, 5.589, 4.268], [8.659, 9.069, 1.154], [2.013, 9.669, 8.653], [5.972, 7.17, 7.799], [10.499, 4.897, 8.146], [5.088, 10.576, 2.179], [0.463, 2.973, 2.257], [9.678, 5.157, 0.181], [0.511, 4.879, 4.217], [1.64, 7.05, 7.984], [7.783, 9.29, 8.47], [3.525, 8.328, 6.483], [0.006, 6.799, 6.019], [5.082, 6.045, 1.575], [3.74, 2.837, 5.746], [2.56, 4.841, 1.75], [10.285, 7.859, 9.127], [8.7, 8.694, 5.857], [8.456, 2.662, 9.876], [1.159, 2.505, 5.071]]}}, "structure_relaxed_by_dft": {"cubic_cell_side_angstrom": 10.799, "positions_angstrom": {"Al": [[8.502, 10.67, 0.456], [7.527, 7.99, 7.305], [5.539, 6.754, 9.416], [3.431, 0.252, 1.828], [1.968, 8.619, 7.196], [9.861, 1.783, 9.409], [10.447, 6.656, 7.82], [3.484, 6.091, 0.963], [6.283, 3.428, 6.085], [3.66, 4.428, 6.438], [3.215, 0.054, 9.178], [6.347, 9.68, 9.421], [10.652, 3.083, 3.932], [7.297, 3.994, 3.461], [8.878, 0.452, 3.46], [7.32, 9.281, 4.903], [4.68, 9.562, 6.826], [1.37, 6.191, 4.975], [0.054, 4.603, 9.831], [1.878, 8.443, 2.533], [10.356, 8.341, 5.067], [6.551, 5.334, 0.997], [2.496, 5.784, 8.869], [7.716, 6.87, 3.279], [4.248, 1.595, 6.889], [9.789, 8.572, 2.343]], "Ca": [[0.348, 5.525, 1.988], [9.166, 3.132, 1.198], [6.084, 1.597, 1.084], [5.53, 8.425, 1.693], [5.169, 1.025, 4.141], [1.182, 2.719, 7.381], [9.147, 5.276, 5.476], [1.1, 0.323, 4.62], [1.373, 8.118, 10.268], [5.147, 6.816, 5.597], [10.058, 9.893, 8.198], [8.011, 4.45, 8.579], [2.702, 3.594, 3.716], [8.518, 7.268, 10.408], [2.075, 2.751, 0.744], [8.348, 1.496, 6.321]], "O": [[5.344, 4.81, 6.58], [2.999, 5.585, 5.275], [1.317, 7.699, 4.036], [7.698, 6.504, 1.612], [3.093, 1.495, 8.196], [6.02, 8.198, 10.32], [6.877, 3.762, 1.733], [10.003, 9.794, 3.625], [9.409, 7.323, 3.601], [8.603, 6.581, 7.546], [4.104, 0.133, 5.913], [8.386, 0.973, 1.86], [9.036, 3.884, 3.495], [0.433, 2.862, 9.892], [0.641, 9.347, 6.2], [6.31, 2.925, 4.376], [3.551, 1.919, 2.417], [6.893, 0.064, 10.558], [7.444, 0.133, 4.444], [6.218, 9.001, 6.205], [5.977, 1.918, 6.97], [2.732, 4.406, 7.886], [10.104, 1.356, 7.721], [9.867, 0.222, 10.231], [3.053, 7.767, 1.417], [0.43, 8.039, 1.547], [4.817, 10.114, 8.551], [3.149, 0.424, 0.087], [6.686, 8.214, 3.687], [6.632, 5.509, 10.05], [7.985, 3.674, 6.476], [1.447, 5.591, 10.26], [2.223, 10.143, 2.753], [9.776, 1.536, 4.43], [3.864, 6.322, 9.88], [7.108, 5.583, 4.272], [8.644, 9.065, 1.154], [2.016, 9.664, 8.652], [5.982, 7.165, 7.798], [10.502, 4.886, 8.138], [5.086, 10.579, 2.188], [0.463, 2.978, 2.25], [9.675, 5.153, 0.18], [0.508, 4.882, 4.214], [1.64, 7.047, 7.988], [7.787, 9.288, 8.481], [3.525, 8.323, 6.481], [0.012, 6.801, 6.023], [5.099, 6.055, 1.574], [3.755, 2.837, 5.734], [2.566, 4.841, 1.745], [10.297, 7.855, 9.13], [8.698, 8.676, 5.859], [8.457, 2.674, 9.873], [1.16, 2.518, 5.077]]}}, "run_times": ["melt and quench on the learned potential PET-MAD-S 1.6 (with VASP's single points, to correct its pressure), 6 runs (97 to 102 atoms): 5,630 to 8,192 s each on 4 vCPUs (AMD EPYC, Intel Xeon).", "r²SCAN+rVV10 relaxation in VASP, 6 runs (97 to 102 atoms): 185 to 486 s each on 16 vCPUs (AMD EPYC, Intel Xeon).", "r²SCAN response to a field in VASP, 4 runs (97 to 102 atoms): 1,032 to 1,737 s each on 16 vCPUs (AMD EPYC).", "r²SCAN+rVV10 force constants in VASP, 4 runs (97 to 102 atoms): 427 to 1,226 s each on 16 vCPUs (AMD EPYC, Intel Xeon).", "r²SCAN+rVV10 elastic constants in VASP, 6 runs (97 to 102 atoms): 607 to 1,176 s each on 16 vCPUs (AMD EPYC, Intel Xeon).", "HSE06 levels in VASP, 4 runs (97 to 102 atoms): 119 to 206 s each on 16 vCPUs (AMD EPYC, Intel Xeon).", "r²SCAN optical spectrum in VASP, 4 runs (97 to 102 atoms): 523 to 919 s each on 16 vCPUs (AMD EPYC)."]}